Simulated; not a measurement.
{"formula": "Tl2BaCeSe4", "space_group": "P2/m", "property": "electric field gradients and quadrupole couplings", "method": {"name": "r²SCAN+rVV10", "program": "dft", "known_error": "In our tests on 74 crystals, 83 quadrupole couplings of various elements lay typically 10% from the measured ones, and within 25% four times in five, though small ones can be far off."}, "notes": ["The gradients are for atoms at rest. Vzz is the tensor's principal value of largest size. A coupling is the size of eQVzz/h, for the isotope's tabulated quadrupole moment Q (Stone, IAEA, INDC(NDS)-0833, 2021). A site's number counts its element's sites in the structure's order.", "Spin–orbit coupling is left out, which can move the gradients at and beside Tl and Ce. In our tests it moved some heavy elements' by next to nothing, and Bi's in Bi₂Se₃ by over half.", "We haven't compared a gradient at Tl1 and Tl2 with measurement, so the known error doesn't cover it.", "The remaining notes are on the crystal's structure and ground state.", "r²SCAN leaves the 4f electron of trivalent Ce at the Fermi level, which can make an insulator a metal. A partly filled 4f shell has several states in r²SCAN, and a calculation can end in one that is up to 0.1 eV per atom above the lowest.", "The ground state's two gaps alone don't show whether spin–orbit coupling has inverted the bands.", "With spin–orbit coupling a gap in r²SCAN+rVV10 is usually too narrow, unless the bands are inverted, so it needn't be nearer the real one than the gap without."], "caution": "Some of these results are doubtful; see the notes after them.", "structure": {"cell": {"a": 7.785, "b": 4.412, "c": 7.905, "beta": 108.72}, "sites": [["Tl", "1a", 0, 0, 0], ["Tl", "1e", 0.5, 0.5, 0], ["Ba", "1f", 0, 0.5, 0.5], ["Ce", "1g", 0.5, 0, 0.5], ["Se", "2m", 0.2782, 0, 0.7206], ["Se", "2n", 0.289, 0.5, 0.2867]], "relaxed_in": "r²SCAN+rVV10", "starting_structure": "a calculated one from the Alexandria database"}, "values": {"sites": {"Tl1": {"Vzz_1e21_V_per_m2": -3.79, "asymmetry": 0.13}, "Tl2": {"Vzz_1e21_V_per_m2": -4.61, "asymmetry": 0.78}, "Ba": {"Vzz_1e21_V_per_m2": -7.08, "asymmetry": 0.91, "Vzz_axis": "at 52° to its shortest bond (to Se)", "isotope": "137Ba", "quadrupole_coupling_size_MHz": 40.4, "highest_NQR_line_MHz": 22.8}, "Ce": {"Vzz_1e21_V_per_m2": null}, "Se1": {"Vzz_1e21_V_per_m2": 4.27, "asymmetry": 0.24}, "Se2": {"Vzz_1e21_V_per_m2": -4.53, "asymmetry": 0.85}}}, "ground_state": {"method": "r²SCAN+rVV10", "program": "dft", "energy_above_hull_meV_per_atom": 53, "magnetic_order": "none"}, "notes_on_the_results": {"notes": ["In 10²¹ V/m², Vzz comes out as −9.43 (asymmetry 1.00) at Ce. That isn't given as a value, since the f shell may be partly filled, and this calculation can't be relied on for which of its orbitals are filled.", "Where the asymmetry is near 1, Vzz's sign and axis say little.", "The remaining notes are on the crystal's structure and ground state.", "In r²SCAN+rVV10, a gap as narrow as this crystal's is often half the real one, or less.", "Its Ce comes out tetravalent, with no moment, which is doubtful in a compound without N, O, F or Cl: in our tests Ce was trivalent in all 30 such compounds that had a gap and a measured structure, though most of their formulas ask for that. So the real crystal, if it exists, may have moments on Ce, and then a narrower gap or none, whatever the method's usual error."]}, "run_times": {"this_property": ["r²SCAN+rVV10 single point with electric field gradients (8 atoms, 144 k-points): 79 s on 4 vCPUs (Intel Xeon)."]}}